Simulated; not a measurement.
{"formula": "CaNi2Pt", "space_group": "R-3m", "property": "relaxed structure and formation energy", "method": {"name": "r²SCAN", "program": "dft", "known_error": "On magnetic metals in our tests, it missed measured formation enthalpies by 0.08 eV per atom and volumes by 2% on average. Its competing phases and elements may have used any of our builds. Put on one zero, their energies agreed within 0.13 meV per atom in nine of ten, but about one magnetic run in fifty ended in another state."}, "notes": ["A learned potential took the relaxation's first steps, and DFT finished it. No distortion of lower symmetry was looked for, except any that an order of spins or orbitals brings, so the crystal may be unstable against one.", "The values with spin–orbit coupling rest on a further run, with no atom moved and the spins started along c. All the others leave it out.", "The hull is built from a list of measured and predicted phases of these elements, in the same method. Most of those were relaxed by a learned potential and then loosely by DFT, which in a few left the potential's cell as it was.", "In our tests the cohesive energies of 22 transition metals missed by 0.4 eV per atom on average, and a compound carries its elements' errors in proportion.", "The states at the Fermi level are averaged over about 0.1 eV.", "A label such as Ca1 counts that element's sites, in the structure's order.", "The formation energy is relative to fcc Ca, ferromagnetic fcc Ni and fcc Pt.", "Our list of phases has no other structure of this formula, so none was compared.", "r²SCAN can give a metal moments that are too large, or that the real one lacks, and can choose the wrong order."], "caution": "Some of these results are doubtful; see the notes after them.", "structure": {"cell": {"a": 5.059, "c": 25.387}, "sites": [["Ca", "3a", 0, 0, 0], ["Ca", "6c", 0, 0, 0.1397], ["Ni", "18h", 0.1666, 0.8334, 0.2511], ["Pt", "3b", 0, 0, 0.5], ["Pt", "6c", 0, 0, 0.3319]], "relaxed_in": "r²SCAN", "before_relaxation": {"source": "a calculated one from the Open Quantum Materials Database", "space_group": "R-3m", "cell": {"a": 5.096, "c": 25.368}, "sites": [["Ca", "3a", 0, 0, 0], ["Ca", "6c", 0, 0, 0.1399], ["Ni", "18h", 0.1657, 0.8343, 0.2505], ["Pt", "3b", 0, 0, 0.5], ["Pt", "6c", 0, 0, 0.3323]]}}, "values": {"formation_energy_eV_per_atom": -0.402, "energy_above_hull_meV_per_atom": 97, "cohesive_energy_eV_per_atom": 4.67, "band_gap_eV": 0.0, "states_at_fermi_level_per_eV_per_atom": 0.58, "unenhanced_sommerfeld_coefficient_mJ_per_K2_per_mol_of_atoms": 1.36, "density_g_per_cm3": 9.36, "volume_Å3_per_atom": 15.63, "magnetic_order": "ferromagnetic", "kind_of_order_is_decided_in_this_method": false, "net_moment_μB_per_formula_unit": 1.0, "formation_energy_with_spin_orbit_eV_per_atom": -0.392, "band_gap_with_spin_orbit_eV": 0.0, "states_at_fermi_level_with_spin_orbit_per_eV_per_atom": 0.61, "dimensions_of_bonding": 3, "is_polar": false, "nearest_neighbours_Å": {"Ni–Pt": 2.52, "Ca–Ni": 2.92, "Ca–Pt": 2.92}, "neighbours": {"Ca1": "6 Pt at 2.92 Å, 12 Ni at 3.28 Å and 2 Ca at 3.55 Å", "Ca2": "9 Ni (6 at 2.92 and 3 at 3.18 Å), 3 Pt at 3.00 Å and 4 Ca (3 at 3.23 and 1 at 3.55 Å)", "Ni": "3 Pt (1 at 2.52, 1 at 2.58 and 1 at 2.59 Å), 4 Ni at 2.53 Å and 5 Ca (2 at 2.92, 1 at 3.18 and 2 at 3.28 Å) [icosahedron]", "Pt1": "6 Ni at 2.59 Å and 6 Ca at 3.00 Å [icosahedron]", "Pt2": "6 Ni (3 at 2.52 and 3 at 2.58 Å), 3 Ca at 2.92 Å and 3 Pt at 2.92 Å"}, "lowest_mixture_of_other_formulas": [{"formula": "CaNiPt", "space_group": "Imma", "share_of_atoms": 0.75, "formation_energy_eV_per_atom": -0.665, "structure_is_from": "OQMD"}, {"formula": "Ni", "share_of_atoms": 0.25}], "energy_above_that_mixture_meV_per_atom": 97}, "notes_on_the_results": {"notes": ["The magnetic order is undecided, since the lowest states are too close to rank with confidence."]}, "run_times": {"relaxation_and_ground_state": ["The learned potential PET-OMat, first guess at the structure, which DFT may not use (12 atoms): 8 s on 4 vCPUs (AMD EPYC).", "r²SCAN single point, 4 runs (12 atoms): from 9 s (256 k-points, light settings) to 24 s (256 k-points, spin-polarised, light settings) on 4 vCPUs (Intel Xeon), summing to 60 s.", "r²SCAN single point, 13 runs (spin-polarised): from 18 s (12 atoms, 256 k-points, light settings) to 84 s (24 atoms, 128 k-points, light settings) on 16 vCPUs (Intel Xeon), summing to 8.1 min.", "r²SCAN relaxation (12 atoms, 242 k-points, spin-polarised, 5 steps): 16 s on 16 vCPUs (Intel Xeon).", "r²SCAN single point (24 atoms, 128 k-points, spin-polarised, light settings): 4.8 min on 16 vCPUs (Intel Xeon).", "r²SCAN single point (24 atoms, 128 k-points, spin-polarised, light settings): 5.0 min on 32 vCPUs (Intel Xeon).", "r²SCAN single point with band energies (12 atoms, 512 k-points, bands at 150 k-points, spin-polarised): 46 s on 16 vCPUs (Intel Xeon).", "r²SCAN single point with density of states (12 atoms, 108 k-points, 864-point k-mesh for the density of states, spin-polarised): 19 s on 16 vCPUs (Intel Xeon).", "r²SCAN+SOC single point with density of states (12 atoms, 108 k-points, 864-point k-mesh for the density of states): 90 s on 16 vCPUs (Intel Xeon).", "Together these used 7.0 vCPU-hours."]}}